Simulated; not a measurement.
{"formula": "In2SbP", "space_group": "I-42d", "property": "Seebeck coefficient against doping and temperature", "of": {"carriers": "electrons"}, "method": {"name": "Boltzmann equation at a constant relaxation time, on r²SCAN's bands with spin–orbit coupling and without rVV10", "program": "The DFT code and BoltzTraP2 26.3.1", "known_error": "In our tests on 18 doped crystals with gaps under 1 eV in r²SCAN, it missed 76 measured coefficients by 24 μV/K in the median, and nine in ten by under 100."}, "notes": ["BoltzTraP2 interpolated the bands from 150 k-points that symmetry leaves distinct, and misses further points near the edges by about 1 meV.", "Each mass is that of one parabolic band with as many electrons and the same conductivity or Seebeck coefficient. Those are of the electrons alone, and count the undoped crystal's own among them.", "The values without an axis are for grains of all orientations side by side.", "While one sign of carrier conducts, the coefficient depends on how the relaxation time changes with energy, and not on its length. The second set of values has scattering in proportion to the density of states, which in doped crystals missed measurements by more, nearly always falling short, and sometimes had the wrong sign.", "Doping only moves the Fermi level in the static crystal's bands, which is crude at 10²¹ per cm³. Phonon drag and polarons are left out, and whether the crystal can be so doped or so heated isn't calculated.", "The remaining notes are on the crystal's structure and ground state.", "With spin–orbit coupling a gap in r²SCAN+rVV10 is usually too narrow, so it needn't be nearer the real one than the gap without."], "caution": "Some of these results are doubtful; see the notes after them.", "structure": {"cell": {"a": 6.208, "c": 12.323}, "sites": [["In", "8d", 0.2835, 0.25, 0.125], ["Sb", "4a", 0, 0, 0], ["P", "4b", 0, 0, 0.5]], "relaxed_in": "r²SCAN+rVV10", "starting_structure": "a calculated one from the Alexandria database"}, "values": {"net_doping_per_cm3": [1e+18, 1e+19, 1e+20, 1e+21], "seebeck_coefficient_microvolt_per_K": {"300 K": [-115, -38, null, null], "600 K": [-196, -77, null, null], "900 K": [-206, -119, null, null]}, "seebeck_coefficient_with_scattering_by_density_of_states_microvolt_per_K": {"300 K": [-62, -5, null, null], "600 K": [-125, -16, null, null], "900 K": [-153, -35, null, null]}, "seebeck_coefficient_by_axis_microvolt_per_K": {"a": {"300 K": [-115, -38, null, null], "600 K": [-197, -77, null, null], "900 K": [-207, -120, null, null]}, "c": {"300 K": [-114, -37, null, null], "600 K": [-194, -75, null, null], "900 K": [-203, -117, null, null]}}, "conductivity_over_relaxation_time_1e18_per_ohm_m_s": {"300 K": [0.54, 3.3, null, null], "600 K": [0.47, 3.2, null, null], "900 K": [0.55, 3.0, null, null]}, "conductivity_over_relaxation_time_by_axis_1e18_per_ohm_m_s": {"a": {"300 K": [0.52, 3.3, null, null], "600 K": [0.45, 3.1, null, null], "900 K": [0.53, 2.9, null, null]}, "c": {"300 K": [0.58, 3.5, null, null], "600 K": [0.5, 3.3, null, null], "900 K": [0.58, 3.1, null, null]}}, "undoped_seebeck_coefficient_microvolt_per_K": {"300 K": -532, "600 K": -270, "900 K": -179}, "undoped_seebeck_coefficient_with_scattering_by_density_of_states_microvolt_per_K": {"300 K": -656, "600 K": -312, "900 K": -200}, "undoped_seebeck_coefficient_by_axis_microvolt_per_K": {"a": {"300 K": -557, "600 K": -273, "900 K": -181}, "c": {"300 K": -491, "600 K": -265, "900 K": -175}}, "undoped_conductivity_over_relaxation_time_1e18_per_ohm_m_s": {"300 K": 0.00034, "600 K": 0.051, "900 K": 0.33}, "undoped_conductivity_over_relaxation_time_by_axis_1e18_per_ohm_m_s": {"a": {"300 K": 0.00032, "600 K": 0.049, "900 K": 0.32}, "c": {"300 K": 0.00039, "600 K": 0.055, "900 K": 0.35}}, "undoped_carriers_of_each_sign_per_cm3": {"300 K": 490000000000000.0, "600 K": 9e+16, "900 K": 7.2e+17}, "fermi_level_above_the_conduction_band_bottom_eV": {"300 K": [0.08, 0.29, null, null], "600 K": [0.04, 0.27, null, null], "900 K": [0.01, 0.24, null, null]}, "conductivity_mass_in_electron_masses": {"300 K": [0.052, 0.084, null, null], "600 K": [0.06, 0.088, null, null], "900 K": [0.072, 0.095, null, null]}, "seebeck_mass_in_electron_masses": {"300 K": [0.043, 0.059, null, null], "600 K": [0.047, 0.062, null, null], "900 K": [0.054, 0.069, null, null]}, "highest_power_factor_over_relaxation_time_1e10_W_per_m_K2_s": {"300 K": 0.72, "600 K": 2.1, "900 K": 7.4}, "doping_at_that_power_factor_per_cm3": {"300 K": 7e+17, "600 K": 4e+19, "900 K": 4e+19}, "seebeck_coefficient_at_that_power_factor_microvolt_per_K": {"300 K": -132, "600 K": -52, "900 K": -93}, "with_a_coefficient_of_at_least_100_microvolt_per_K": {"highest_power_factor_over_relaxation_time_1e10_W_per_m_K2_s": {"600 K": 2.0, "900 K": 4.6}, "doping_at_that_power_factor_per_cm3": {"600 K": 3e+18, "900 K": 2e+19}, "seebeck_coefficient_at_that_power_factor_microvolt_per_K": {"600 K": -127, "900 K": -100}}, "gap_of_these_bands_eV": 0.39}, "ground_state": {"method": "r²SCAN+rVV10", "program": "dft", "energy_above_hull_meV_per_atom": 22, "magnetic_order": "none"}, "notes_on_the_results": {"notes": ["The undoped crystal's own electrons and holes change the coefficient by 10 μV/K or more up to 10¹⁸ per cm³ at 900 K, and the second set's often at heavier doping and lower temperature too. Those values hang on the gap, and on giving electrons and holes the same relaxation time. r²SCAN usually makes a gap too narrow. HSE06 gives these bands a gap of 0.69 eV.", "The bands have a gap of 0.39 eV, against a gap of 0.50 eV without spin–orbit coupling.", "Within 0.3 eV of their bottom, the conduction bands have minima at Γ (one valley).", "The undoped values hang on the gap, and the coefficient above all on the assumption that electrons and holes have the same relaxation time. At 300 and 600 K they hold only for a perfect crystal, since a real one's defects can outnumber so few carriers.", "A null Seebeck coefficient at one doping is where the Fermi level would lie over 0.5 eV beyond the gap, which wasn't calculated.", "The highest power factor is sought among the dopings of 10¹⁷ to 10²¹ per cm³ that give the coefficient the carriers' own sign, and leave the Fermi level within 0.5 eV of the gap. At 600 and 900 K it is still rising at one of those limits. At 600 and 900 K its coefficient is under 100 μV/K in size, so the carriers' own conduction of heat would leave a poor thermoelectric.", "The remaining notes are on the crystal's structure and ground state.", "In r²SCAN+rVV10, a gap as narrow as this crystal's is often half the real one, or less."]}, "run_times": {"this_property": ["r²SCAN single point, 2 runs (8 atoms): 7 s (36 k-points) and 12 s (144 k-points) on 4 vCPUs (Intel Xeon 6975P-C).", "r²SCAN single point with band energies, 2 runs (8 atoms, 5×5×5 k-mesh): 10 s (bands at 3 k-points) and 19 s (bands at 61 k-points) on 4 vCPUs.", "r²SCAN+SOC single point with band energies, 2 runs (8 atoms, 75 k-points): 49 s (bands at 67 k-points) and 69 s (bands at 22 k-points) on 4 vCPUs (Intel Xeon).", "r²SCAN+SOC single point with band energies, 2 runs (8 atoms, 75 k-points): 9 s (bands at 25 k-points) and 35 s (bands at 68 k-points) on 16 vCPUs (AMD EPYC).", "BoltzTraP2, band interpolation and Boltzmann transport (8 atoms, 10 bands, 150 irreducible k-points): 8 s on 4 vCPUs (AMD EPYC).", "BoltzTraP2, band interpolation and search for valleys (8 atoms, 10 bands, 150 irreducible k-points): 7 s on 4 vCPUs (AMD EPYC).", "Together these used 24 vCPU-minutes."]}}